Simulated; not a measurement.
{"formula": "BaAg2SiSe2S2", "space_group": "C2", "property": "electronic permittivity and Born charges", "method": {"name": "HSE06 perturbation theory, with the ions held, on the structure from r²SCAN+rVV10", "program": "dft", "known_error": "In our tests of HSE06 on 19 crystals without moments, the electronic permittivity was typically 2% from the measured one, and at worst 35% too low."}, "notes": ["The indices and the reflectance, at normal incidence, hold well below the gap and above the vibrations, and the polarisability is by Clausius and Mossotti's relation. A single permittivity is a mean over directions, and the single index and the reflectance follow from the mean electronic permittivity. The principal indices are listed lowest first, and the birefringence is their spread.", "Tensors have x along a and y in the plane of a and b, and a Born tensor is that of the atom at its site's listed position, with a row for each direction of the field. An element's sites are numbered in the structure's order.", "The structure's stability wasn't tested in HSE06.", "The remaining notes are on the crystal's structure and ground state.", "r²SCAN+rVV10 puts Cu's and Ag's filled d levels too high, so such a compound's gap is typically 0.6 to 1.1 eV too narrow, and can close."], "caution": "Some of these results are doubtful; see the notes after them.", "structure": {"cell": {"a": 9.661, "b": 8.041, "c": 6.851, "beta": 133.25}, "sites": [["Ag", "2a", 0, 0, 0], ["Ag", "2a", 0, 0.3857, 0], ["Ba", "2b", 0, 0.6792, 0.5], ["Si", "2b", 0, 0.1685, 0.5], ["Se", "4c", 0.1927, 0.3303, 0.8757], ["S", "4c", 0.18, 0.0226, 0.4933]], "relaxed_in": "r²SCAN+rVV10", "starting_structure": "a calculated one from the Open Quantum Materials Database"}, "values": {"electronic_permittivity": 5.84, "refractive_index": 2.42, "principal_refractive_indices": [2.327, 2.425, 2.495], "birefringence": 0.169, "reflectance_below_the_gap": 0.172, "electronic_polarisability_Å3_per_formula_unit": 28.6, "electronic_permittivity_tensor": [[5.99, 0, -0.16], [0, 5.41, 0], [-0.16, 0, 6.11]], "born_charges_e": [{"site": "Ag1", "mean": 1.2, "tensor": [[1.51, 0, -0.12], [0, 0.87, 0], [0, 0, 1.21]]}, {"site": "Ag2", "mean": 1.02, "tensor": [[1.14, 0, 0.14], [0, 0.53, 0], [-0.04, 0, 1.39]]}, {"site": "Ba", "mean": 2.8, "tensor": [[2.63, 0, 0.24], [0, 3.03, 0], [0.21, 0, 2.72]]}, {"site": "Si", "mean": 2.77, "tensor": [[2.61, 0, -0.25], [0, 2.89, 0], [-0.24, 0, 2.8]]}, {"site": "Se", "mean": -1.81, "tensor": [[-1.37, -0.14, 0.07], [-0.19, -1.7, -0.24], [-0.07, -0.22, -2.36]]}, {"site": "S", "mean": -2.08, "tensor": [[-2.58, 0.44, -0.08], [0.46, -1.96, 0.22], [0.1, 0.12, -1.7]]}]}, "ground_state": {"method": "r²SCAN+rVV10", "program": "dft", "energy_above_hull_meV_per_atom": 12, "magnetic_order": "none"}, "notes_on_the_results": {"notes": ["Those differ slightly, which adds to the error of any difference between the runs, and can by itself fail a check.", "The field's k-mesh was a little too coarse. So HSE06's response is corrected by two thirds of the change that r²SCAN shows from that mesh to a converged one, since HSE06's electronic permittivity changed by about that share in our tests. Uncorrected, the mean electronic permittivity is 5.76.", "Where the gap without exact exchange is narrow or closed, as it is here, HSE06's electronic permittivity can be far off."]}, "run_times": {"this_property": ["HSE06 single point (8 atoms, 45 k-points): 19 s on 16 vCPUs (AMD EPYC).", "HSE06 DFPT permittivity and Born charges with their ground state (8 atoms, 45 k-points): 10 min on 16 vCPUs (AMD EPYC).", "r²SCAN DFPT permittivity and Born charges with their ground state (8 atoms, 45 k-points): 40 s on 16 vCPUs (AMD EPYC).", "r²SCAN DFPT permittivity and Born charges with their ground state (8 atoms, 5×5×5 k-mesh, further k-points of its own for the field's response): 38 s on 16 vCPUs (AMD EPYC).", "Together these used 3.2 vCPU-hours."]}}